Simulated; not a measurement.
{"title": "β-hydride elimination, on hydroxylated monoclinic HfO₂(-111), with 2.3 terminal OH and 2.3 bridging OH per nm²: first Hf(NEtMe)₄ binds at O–H and loses NEtMe as HNEtMe; and in this step the grafted group's NEtMe gives a hydrogen to the central atom and leaves", "sort": "β-hydride elimination", "process": "Steps of this sort occur in a precursor's thermal decomposition, as in chemical vapour deposition. These molecules and this surface are one of many combinations that were calculated for comparison, and need not be a working process.", "equation": "O–Hf(NEtMe)₃* → O–HfH(NEtMe)₂* + MeN=CHMe", "notation": "A star marks what is bound to the surface. The atoms before a grafted atom count the surface's hydrogens that its ligands have taken, and it may be bonded to more. NEtMe is ethylmethylamido.", "surface": "hydroxylated monoclinic HfO₂(-111), with 2.3 terminal OH and 2.3 bridging OH per nm², carrying the product of O–H* + Hf(NEtMe)₄ → O–Hf(NEtMe)₃* + HNEtMe. Its Hf atom is bonded to two O of the face's own", "molecules": ["Hf(NEtMe)₄, tetrakis(ethylmethylamido)hafnium (TEMAH)"], "series": [{"series": "on several surfaces: first Hf(NEtMe)₄ binds at X–H and loses NEtMe as HNEtMe; and in this step the grafted group's NEtMe gives a hydrogen to the central atom and leaves", "what_changes": "the surface", "here": "hydroxylated monoclinic HfO₂(-111), with 2.3 terminal OH and 2.3 bridging OH per nm²"}, {"series": "on hydroxylated monoclinic HfO₂(-111), with 2.3 terminal OH and 2.3 bridging OH per nm²: first HfL₄ binds at O–H and loses L as HL; and in this step the grafted group's L gives a hydrogen to the central atom and leaves", "what_changes": "the ligand L", "here": "NEtMe"}], "method": {"slab": "The slab was cut from the bulk crystal, with 3 trilayers, of which the lowest is held. Water was split on it, at places that were sought with the learned potential PET-MAD and ranked in r²SCAN+rVV10. Its back has the same ending, which is held too. The cell has r²SCAN+rVV10's own lattice constants. A terminal OH can lean over to bridge two Hf at almost no change of energy, so an adsorbate can move it. On the like face of ZrO₂ every OH is bridging. For this record DFT relaxed all but the 45 held atoms of the slab's 162 (Hf₃₇C₉H₃₅N₃O₇₈), in a periodic cell of 11.87 by 12.09 Å at 114° (1.31 nm²) that is 30 Å high.", "dft": "Plane-wave PAW DFT in our DFT code, with a cutoff of 540 eV (around which the plane waves fade out), the Γ point alone, Gaussian smearing of 0.01 eV and a dipole correction. Each gas is one molecule in a box, at the same cutoff. Structures were converged on r²SCAN+rVV10's own forces, to 0.03 eV/Å unless a doubt says otherwise, by our optimiser, in which a learned potential only chooses the next point. Each energy is then a single point with a search for lower electronic states, magnetic ones included. The values in HSE06-D3(BJ), rev-vdW-DF2, RPBE and ωB97M-V are such single points on r²SCAN+rVV10's structures, and not those methods' own minima or saddles. RPBE has no dispersion term, so can put a state that dispersion binds, as it does a large adsorbed molecule, far too high.", "search": "Paths were searched with the potential PET-MAD (PET-MAD-S 1.6, learned from r²SCAN without spin), with D3(BJ) added. From 3 choices of reacting atoms it relaxed 224 poses with the bonds half made, tried to climb from 44 of them to saddles, and drove the bonds from 20 other starts, and found 9 paths, repeats included. The choices were of these sorts: from a CH₂ bonded to one C, one Hf and one N; from a CH₂ bonded to one C and one N. A second learned potential made 148 further searches for saddles. 6 of the lowest paths were then tried in DFT. The record gives one that runs downhill from the gas if there is one, and otherwise the lowest, preferring those without side reactions. Each saddle has a negative curvature in DFT, and was followed down on both sides. A lower path, or another reaction altogether, may exist.", "zero_point_terms": "They are harmonic, from the vibrations of 12 atoms at and around the reacting bonds, with all the others held. Each is for r²SCAN+rVV10's own states, and needn't suit a method whose value is between others. None is given for a value whose free molecule isn't wholly among those atoms.", "warnings": "The optimiser's points go through the program's interface for dynamics, which can warn of a trajectory's energy whenever the search jumps to an unrelated structure. A real change of electronic state at a given structure shows against its single point, and is then listed as a doubt."}, "known_errors": ["This sort of step hasn't been checked against measurements. Where 17 of our saddles' energies from the gas were set against experiments, mostly for small molecules on silicon and metals, r²SCAN+rVV10 was off by 0.38 eV on average (70% of their mean size), and too low in 16. On the same structures the error was 0.30 eV (55%) in rev-vdW-DF2, 0.28 eV (51%) in RPBE.", "In 97 random steps of this kind, searched with one potential, a second search with twice the tries found a path more than 0.1 eV lower, or one with no barrier, in 16, where barriers averaged 0.9 eV. Three slower ones hadn't ended, and neither search can find a mechanism that wasn't among its routes.", "On our structures, mostly of non-metals, VASP's single points repeated 133 of r²SCAN+rVV10's barriers to 0.008 eV on average (1% of their mean size), and 159 reaction energies to 0.012 eV (1%). A finer k-mesh moved such values by under 0.01 eV on average (under 1%), and by 0.17 eV at most.", "Energies are electronic ones, extrapolated to no smearing, with no zero-point, thermal or entropy terms and no spin–orbit coupling. They hold for this slab and coverage, and the slab's size wasn't varied for this case."], "reacting_bonds": {"site_and_mechanism": "from a CH₂ bonded to one C and one N", "bonds_to_form": ["Hf126–H158"], "bonds_to_break": ["C152–H158"], "bonds_free_to_break_or_stay": ["Hf126–N153"]}, "outcome": "One saddle was found on the path. The path's largest rise is from the surface before the step to the products apart.", "values": [{"quantity": "barrier", "definition": "The energy of the saddle less that of the surface before the step.", "eV": {"r²SCAN+rVV10": 2.04, "HSE06-D3(BJ)": 2.13, "rev-vdW-DF2": 1.95, "RPBE": 2.1, "ωB97M-V": 2.05}, "agreement": "The slab's 4 methods with dispersion span 0.18 eV, or 9% of r²SCAN+rVV10's value.", "zero_point_term_to_add_eV": {"r²SCAN+rVV10": -0.16}}, {"quantity": "reverse barrier", "definition": "The energy of the saddle less that of the path's end.", "eV": {"r²SCAN+rVV10": 0.33, "HSE06-D3(BJ)": 0.34, "rev-vdW-DF2": 0.33, "RPBE": 0.35, "ωB97M-V": 0.37}, "agreement": "The slab's 4 methods with dispersion span 0.04 eV, or 12% of r²SCAN+rVV10's value.", "zero_point_term_to_add_eV": {"r²SCAN+rVV10": -0.02}}, {"quantity": "largest rise", "definition": "Each method's own largest rise from one state to a later one, between the reactants and the products, among the states that it calculated. In r²SCAN+rVV10 it's from the surface before the step to the products apart.", "eV": {"r²SCAN+rVV10": 2.24, "HSE06-D3(BJ)": 2.25, "rev-vdW-DF2": 2.08, "RPBE": 2.1, "ωB97M-V": 2.17}, "agreement": "The slab's 4 methods with dispersion span 0.17 eV, or 8% of r²SCAN+rVV10's value."}, {"quantity": "reaction energy", "definition": "The energy of the products apart less that of the surface before the step. It's negative where the step releases energy. The surface after was relaxed from this path's end, and may not be in its lowest form.", "eV": {"r²SCAN+rVV10": 2.24, "HSE06-D3(BJ)": 2.25, "rev-vdW-DF2": 2.08, "RPBE": 1.33, "ωB97M-V": 2.17}, "agreement": "The slab's 4 methods with dispersion agree on the sign, and span 0.17 eV, or 8% of r²SCAN+rVV10's value. RPBE, without dispersion, has the same sign as r²SCAN+rVV10."}, {"quantity": "reaction energy to the lowest product found", "definition": "The same equation's energy, to the lowest product of a separate search over sites and conformers, which a learned potential proposed and DFT relaxed. No path to that product was calculated. This case's series take this value. Its route or site, before it relaxed: from a CH₂ bonded to one C, one Hf and one N. In it Hf126 is bonded to O121, H135, N153, O109, N141 and C142; H135 is bonded to Hf126 and Hf107.", "eV": {"r²SCAN+rVV10": 1.97, "HSE06-D3(BJ)": 1.96, "rev-vdW-DF2": 1.72, "RPBE": 0.45, "ωB97M-V": 2.02}, "agreement": "The slab's 4 methods with dispersion agree on the sign, and span 0.30 eV, or 15% of r²SCAN+rVV10's value. RPBE, without dispersion, has the same sign as r²SCAN+rVV10."}, {"quantity": "reaction energy before anything leaves", "definition": "The energy of the path's end less that of the surface before the step.", "eV": {"r²SCAN+rVV10": 1.71, "HSE06-D3(BJ)": 1.79, "rev-vdW-DF2": 1.62, "RPBE": 1.76, "ωB97M-V": 1.68}, "agreement": "The slab's 4 methods with dispersion agree on the sign, and span 0.17 eV, or 10% of r²SCAN+rVV10's value. RPBE, without dispersion, has the same sign as r²SCAN+rVV10.", "zero_point_term_to_add_eV": {"r²SCAN+rVV10": -0.14}}, {"quantity": "desorption energy of what leaves", "definition": "The energy of the products apart less that of the path's end. It includes the surface's relaxation afterwards, and no barrier to it was searched for.", "eV": {"r²SCAN+rVV10": 0.53, "HSE06-D3(BJ)": 0.46, "rev-vdW-DF2": 0.46, "RPBE": -0.42, "ωB97M-V": 0.49}, "agreement": "The slab's 4 methods with dispersion agree on the sign, and span 0.07 eV, or 13% of r²SCAN+rVV10's value. RPBE, without dispersion, has the opposite sign to r²SCAN+rVV10."}], "rate_constants": {"about": "log₁₀ of rates in s⁻¹ over one saddle at one site, by harmonic transition-state theory. Each takes its method's energies, and r²SCAN+rVV10's quantum vibrations of the atoms that the zero-point terms cover, with those under 50 cm⁻¹ raised to that. The spread is that of the methods with dispersion. It isn't the whole error, since tunnelling, other paths, anharmonic motion and the other atoms' entropy are left out. None is given where a barrier is too low for the theory, or from a molecule that the method binds by under 3kT. They haven't been checked against measurements, and aren't rates of growth or etching.", "tables": [{"of": "From the surface before the step over the saddle. The products lie above this saddle, so the whole step can be far slower.", "rates": [{"celsius": 100, "log10_per_second": {"r²SCAN+rVV10": -12.5, "HSE06-D3(BJ)": -13.7, "rev-vdW-DF2": -11.3, "RPBE": -13.4, "ωB97M-V": -12.7}, "spread_in_decades": 2.4}, {"celsius": 200, "log10_per_second": {"r²SCAN+rVV10": -7.1, "HSE06-D3(BJ)": -8.0, "rev-vdW-DF2": -6.1, "RPBE": -7.8, "ωB97M-V": -7.2}, "spread_in_decades": 1.9}, {"celsius": 300, "log10_per_second": {"r²SCAN+rVV10": -3.5, "HSE06-D3(BJ)": -4.3, "rev-vdW-DF2": -2.8, "RPBE": -4.1, "ωB97M-V": -3.6}, "spread_in_decades": 1.5}, {"celsius": 400, "log10_per_second": {"r²SCAN+rVV10": -1.0, "HSE06-D3(BJ)": -1.7, "rev-vdW-DF2": -0.4, "RPBE": -1.5, "ωB97M-V": -1.1}, "spread_in_decades": 1.3}]}, {"of": "Backwards from the path's end over the saddle. The molecule can desorb instead, so this doesn't rank gases by how readily they react.", "rates": [{"celsius": 100, "log10_per_second": {"r²SCAN+rVV10": 8.6, "HSE06-D3(BJ)": 8.4, "rev-vdW-DF2": 8.6, "RPBE": null, "ωB97M-V": 8.0}, "spread_in_decades": 0.6}, {"celsius": 200, "log10_per_second": {"r²SCAN+rVV10": 9.5, "HSE06-D3(BJ)": 9.3, "rev-vdW-DF2": 9.5, "RPBE": null, "ωB97M-V": 9.1}, "spread_in_decades": 0.4}, {"celsius": 300, "log10_per_second": {"r²SCAN+rVV10": 10.1, "HSE06-D3(BJ)": 10.0, "rev-vdW-DF2": 10.1, "RPBE": null, "ωB97M-V": 9.7}, "spread_in_decades": 0.4}, {"celsius": 400, "log10_per_second": {"r²SCAN+rVV10": 10.5, "HSE06-D3(BJ)": 10.4, "rev-vdW-DF2": 10.5, "RPBE": null, "ωB97M-V": 10.2}, "spread_in_decades": 0.3}]}]}, "states": {"about": "All of these are r²SCAN+rVV10's, unless a key names another method. An atom's number is its place in the cell, and a bonded neighbour is any atom within about 1.3 times the sum of the covalent radii, which at a saddle can be a mere contact. Energies count from the surface before the step, with any arriving gas far away. An imaginary wavenumber is from DFT's curvature along a direction that the optimiser's model gave, so its size is a lower limit. Stiff vibrations are the harmonic ones above 1300 cm⁻¹, of the atoms around the reacting bonds alone. A slab's gap and edges are those of the whole thin slab at its k-points, surface states and underside included, so they aren't the material's own. Where a molecule has no bound empty level, its LUMO is a state of its box. The dipole is the whole cell's, and is positive where its positive end is on top.", "in_order": [{"state": "the surface before the step", "is": "a minimum", "energy_eV": 0.0, "lengths_Å": {"Hf126–H158": 2.9, "C152–H158": 1.1, "Hf126–N153": 2.06}, "stiff_vibrations_per_cm": [1336, 1384, 1481, 2930, 3018], "bonded_neighbours_Å": {"Hf126": "O121 1.92, O109 2.20, N153 2.06, N141 2.17, N129 2.21, C142 2.64", "C152": "H158 1.10, H159 1.10, N153 1.46, C151 1.53", "N153": "C154 1.45, C152 1.46, Hf126 2.06", "H158": "C152 1.10"}, "bader_charges_e": {"Hf126": 2.5, "C152": 0.4, "N153": -1.26, "H158": -0.02}, "gap_eV": {"r²SCAN+rVV10": 3.39, "HSE06-D3(BJ)": 4.38}, "band_edges_from_the_vacuum_eV": {"r²SCAN+rVV10": {"highest_filled": -4.95, "lowest_empty": -1.55}, "HSE06-D3(BJ)": {"highest_filled": -5.55, "lowest_empty": -1.18}}, "dipole_e_Å": 0.48}, {"state": "the path's start", "is": "a minimum", "energy_eV": 0.0, "lengths_Å": {"Hf126–H158": 2.87, "C152–H158": 1.1, "Hf126–N153": 2.06}}, {"state": "the saddle", "is": "a saddle", "energy_eV": 2.04, "lengths_Å": {"Hf126–H158": 1.97, "C152–H158": 2.27, "Hf126–N153": 2.4}, "angles_deg": {"C152–H158–Hf126": 87, "N153–Hf126–H158": 74}, "imaginary_wavenumber_per_cm": 247, "stiff_vibrations_per_cm": [1399, 1612, 2986], "bonded_neighbours_Å": {"Hf126": "O121 1.91, O109 2.11, H158 1.97, N141 2.21, N129 2.29, N153 2.40, C142 2.76", "C152": "H159 1.10, N153 1.29, C151 1.48", "N153": "C152 1.29, C154 1.46, Hf126 2.40", "H158": "Hf126 1.97"}, "bader_charges_e": {"Hf126": 2.47, "C152": 0.72, "N153": -1.32, "H158": -0.55}, "gap_eV": {"r²SCAN+rVV10": 2.89, "HSE06-D3(BJ)": 3.79}, "dipole_e_Å": 0.93}, {"state": "the path's end", "is": "a minimum", "energy_eV": 1.71, "lengths_Å": {"Hf126–H158": 1.94, "C152–H158": 3.01, "Hf126–N153": 2.39}, "stiff_vibrations_per_cm": [1373, 1419, 1653, 3029], "bonded_neighbours_Å": {"Hf126": "O121 1.91, O109 2.12, H158 1.94, N141 2.22, N129 2.30, N153 2.39, C142 2.71", "C152": "H159 1.10, N153 1.28, C151 1.48", "N153": "C152 1.28, C154 1.46, Hf126 2.39", "H158": "Hf126 1.94"}, "bader_charges_e": {"Hf126": 2.47, "C152": 0.73, "N153": -1.31, "H158": -0.57}, "gap_eV": {"r²SCAN+rVV10": 2.79, "HSE06-D3(BJ)": 3.7}, "dipole_e_Å": 1.02}, {"state": "the surface after the step", "is": "a minimum", "lengths_Å": {"Hf126–H158": 1.91}, "stiff_vibrations_per_cm": [1577], "bonded_neighbours_Å": {"Hf126": "O121 1.90, O109 2.16, H158 1.91, N141 2.14, N129 2.18, C142 2.66, C128 2.77", "H158": "Hf126 1.91"}, "bader_charges_e": {"Hf126": 2.47, "H158": -0.64}, "gap_eV": {"r²SCAN+rVV10": 3.94, "HSE06-D3(BJ)": 4.94}, "band_edges_from_the_vacuum_eV": {"r²SCAN+rVV10": {"highest_filled": -5.95, "lowest_empty": -2.02}, "HSE06-D3(BJ)": {"highest_filled": -6.54, "lowest_empty": -1.6}}, "dipole_e_Å": 0.13}, {"state": "the leaving gas", "is": "a molecule of C₃H₇N", "stiff_vibrations_per_cm": [1393, 1730, 2925], "bonded_neighbours_Å": {"C152": "H159 1.10, N153 1.26, C151 1.49", "N153": "C152 1.26, C154 1.44"}, "bader_charges_e": {"C152": 0.78, "N153": -1.23}, "homo_lumo_gap_eV": {"r²SCAN+rVV10": 5.21, "HSE06-D3(BJ)": 6.42}}]}, "structures": {"about": "Positions in Å of the reacting groups and the atoms that hold them, with the vacuum along +z. The slab is periodic in its plane, so two bonded atoms may be printed a cell apart. The minima and saddles are r²SCAN+rVV10's.", "the path's start": "O109 -1.51 8.92 15.48; O121 -3.78 8.79 16.75; Hf126 -2.06 8.77 17.60; N129 -1.22 10.80 17.55; N141 -0.98 6.90 17.33; C142 0.25 7.52 17.85; C151 -4.99 8.95 20.19; C152 -3.89 7.95 19.83; N153 -2.59 8.57 19.58; C154 -1.94 8.97 20.81; H155 -5.93 8.44 20.38; H156 -5.14 9.65 19.36; H157 -4.73 9.53 21.08; H158 -4.21 7.40 18.94; H159 -3.79 7.20 20.63; H160 -1.97 8.16 21.56; H161 -2.39 9.86 21.27; H162 -0.88 9.20 20.64", "the saddle": "O109 -1.51 8.87 15.57; O121 -3.76 9.34 16.75; Hf126 -2.14 8.74 17.58; N129 -1.18 10.82 17.60; N141 -0.95 6.90 17.35; C142 0.31 7.50 17.81; C151 -4.81 9.07 19.64; C152 -3.50 8.60 20.16; N153 -2.36 9.17 19.93; C154 -1.29 8.88 20.88; H155 -5.47 8.23 19.43; H156 -4.71 9.69 18.75; H157 -5.26 9.67 20.45; H158 -3.37 7.37 18.26; H159 -3.57 7.86 20.97; H160 -1.55 8.05 21.55; H161 -1.12 9.77 21.49; H162 -0.35 8.66 20.38", "the path's end": "O109 -1.50 8.88 15.56; O121 -3.72 9.43 16.75; Hf126 -2.14 8.75 17.58; N129 -1.18 10.83 17.66; N141 -0.97 6.88 17.32; C142 0.26 7.52 17.84; C151 -4.73 9.53 19.68; C152 -3.47 9.43 20.44; N153 -2.34 9.09 19.93; C154 -1.24 8.93 20.87; H155 -4.89 8.57 19.16; H156 -4.68 10.27 18.88; H157 -5.57 9.76 20.33; H158 -3.40 7.41 18.21; H159 -3.52 9.60 21.52; H160 -1.50 9.30 21.87; H161 -0.35 9.45 20.52; H162 -0.99 7.87 20.95"}, "run_times": ["search for the lowest product with the learned potential PET-MAD and D3(BJ), 2 runs (162 to 175 atoms): 548 to 1,276 s each on 16 vCPUs (AMD EPYC, Intel Xeon).", "first guesses at the step's saddles with the learned potential PET-MAD and D3(BJ), 2 runs (162 to 175 atoms): 500 to 739 s each on 16 vCPUs (AMD EPYC, Intel Xeon).", "relaxations with a learned potential, and not DFT, 2 runs (151 to 162 atoms): 8 to 66 s each on one shared H100.", "checks of the proposed structures with the learned potential PET-MAD and D3(BJ), 3 runs (162 to 175 atoms): 88 to 327 s each on 8 vCPUs (AMD EPYC).", "r²SCAN+rVV10 relaxation in our DFT code, with the learned potential PET-MAD choosing the steps, 11 runs (126 to 162 atoms): 44 to 214 s each on 16 vCPUs (AMD EPYC, Intel Xeon).", "r²SCAN+rVV10 single point in our DFT code, with a search for lower electronic states, 14 runs (126 to 162 atoms): 99 to 553 s each on 16 vCPUs (AMD EPYC, Intel Xeon).", "r²SCAN+rVV10 relaxation of a molecule in our DFT code, with the learned potential PET-MAD choosing the steps (49 atoms): 60 s on 16 vCPUs (AMD EPYC).", "r²SCAN+rVV10 single point of a molecule in our DFT code, with a search for lower electronic states (49 atoms): 68 s on 16 vCPUs (AMD EPYC).", "search for the step's paths with the learned potential PET-MAD and D3(BJ) (162 atoms): 6,343 s on 16 vCPUs (AMD EPYC).", "searches for saddles and their ends with a learned potential, and not DFT, 3 runs (162 atoms): 14 to 94 s each on one shared H100.", "turning groups about their bonds, with no energies: 4 s on 4 vCPUs (AMD EPYC).", "r²SCAN+rVV10 search for saddles and their ends in our DFT code, with the learned potential PET-MAD choosing the steps (162 atoms): 2,981 s on 16 vCPUs (AMD EPYC).", "r²SCAN+rVV10 relaxation of a molecule in our DFT code, with the learned potential PET-MAD choosing the steps (11 atoms): 34 s on 8 vCPUs (AMD EPYC).", "r²SCAN+rVV10 single point of a molecule in our DFT code, with a search for lower electronic states (11 atoms): 37 s on 8 vCPUs (AMD EPYC).", "rev-vdW-DF2 single point in our DFT code, with a search for lower electronic states, 2 runs (151 to 162 atoms): 94 to 161 s each on 16 vCPUs (AMD EPYC, Intel Xeon).", "RPBE single point in our DFT code, with a search for lower electronic states, 2 runs (151 to 162 atoms): 89 to 116 s each on 16 vCPUs (AMD EPYC).", "HSE06-D3(BJ) single point in our DFT code, with a search for lower electronic states, 2 runs (151 to 162 atoms): 22 to 23 s each on one H200.", "ωB97M-V single point in our DFT code, with a search for lower electronic states, 2 runs (151 to 162 atoms): 58 to 60 s each on one H200.", "rev-vdW-DF2 single point of a molecule in our DFT code, with a search for lower electronic states (11 atoms): 16 s on 8 vCPUs (AMD EPYC).", "RPBE single point of a molecule in our DFT code, with a search for lower electronic states (11 atoms): 9 s on 8 vCPUs (AMD EPYC).", "HSE06-D3(BJ) single point of a molecule in our DFT code, with a search for lower electronic states (11 atoms): 18 s on 8 vCPUs (AMD EPYC).", "ωB97M-V single point of a molecule in our DFT code, with a search for lower electronic states (11 atoms): 68 s on 8 vCPUs (AMD EPYC).", "rev-vdW-DF2 single points on 3 structures in our DFT code, with a search for lower electronic states (162 atoms): 315 s on 16 vCPUs (AMD EPYC).", "RPBE single points on 3 structures in our DFT code, with a search for lower electronic states (162 atoms): 230 s on 16 vCPUs (AMD EPYC).", "HSE06-D3(BJ) single points on 3 structures in our DFT code, with a search for lower electronic states (162 atoms): 65 s on one H200.", "ωB97M-V single points on 3 structures in our DFT code, with a search for lower electronic states (162 atoms): 161 s on one H200.", "r²SCAN+rVV10 force constants by finite differences in our DFT code, 4 runs (151 to 162 atoms): 696 to 1,275 s each on 16 vCPUs (AMD EPYC).", "r²SCAN+rVV10 force constants by finite differences in our DFT code (11 atoms): 91 s on 8 vCPUs (AMD EPYC)."]}